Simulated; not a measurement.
{"formula": "C14H10FNO2", "space_group": "P-1", "property": "relaxed structure and formation energy", "method": {"name": "r²SCAN+rVV10", "program": "dft", "known_error": "On molecular and organic crystals with hydrogen in our tests, none with a Hubbard U, it put 14 formation energies 0.1 eV per atom below their measured enthalpies, and made volumes 5% too small, on average. Its competing phases and elements may have used any of our builds. Put on one zero, their energies agreed within 0.13 meV per atom in nine of ten, but about one magnetic run in fifty ended in another state."}, "notes": ["The hull is built from a list of measured and predicted phases of these elements, in the same method. Most of those were relaxed by a learned potential and then loosely by DFT, which in a few left the potential's cell as it was.", "The formation energy leaves out zero-point energy, which matters with so much hydrogen, and in our tests those of compounds rich in N–H bonds lay 0.06 to 0.19 eV per atom below their measured enthalpies.", "The cohesive energy is relative to free atoms, and not to free molecules.", "An organic compound can lie far above the hull and still keep, since its bonds change only over high barriers.", "The groups are judged by their atoms' distances, and leave out bonds to metals.", "A label such as C1 counts that element's sites, in the structure's order.", "The formation energy is relative to graphite, H₂ molecules, O₂ molecules, N₂ molecules and F₂ molecules.", "Our list of phases has no other structure of this formula, so none was compared.", "In a crystal of molecules, the gap in r²SCAN+rVV10 was typically 35 to 45% narrower than by G₀W₀ in our tests."], "values": {"formation_energy_eV_per_atom": -0.212, "energy_above_hull_meV_per_atom": 246, "cohesive_energy_eV_per_atom": 5.31, "band_gap_eV": 2.43, "gap_is_direct": false, "least_direct_gap_eV": 2.49, "density_g_per_cm3": 1.58, "volume_Å3_per_atom": 9.15, "magnetic_order": "none", "covalent_groups_of_non_metals_per_formula_unit": {"C14H10FNO2": 1}, "dimensions_of_bonding": 0, "is_polar": false, "nearest_neighbours_Å": {"H–N": 1.02, "C–H": 1.08, "C–O": 1.22, "C–F": 1.36, "C–C": 1.37, "C–N": 1.38}, "neighbours": {"C1, C2, C4, C5, C7, C11, C12 and C13": "1 H at 1.08 to 1.09 Å and 2 C at 1.37 to 1.40 Å (C–C–C 118 to 122°)", "C3": "1 H at 1.09 Å, 1 N at 1.40 Å, 1 C at 1.50 Å and 1 O at 1.51 Å", "C6 and C9": "3 C at 1.38 to 1.50 Å", "C8": "2 O at 1.22 and 1.35 Å and 1 C at 1.47 Å", "C10": "1 N at 1.38 Å and 2 C at 1.40 Å", "C14": "1 F at 1.36 Å and 2 C at 1.37 and 1.40 Å", "H1, H2, H3, H4, H5, H6, H7, H8 and H10": "1 C at 1.08 to 1.09 Å", "H9": "1 N at 1.02 Å, facing 1 O at 2.04 Å (N–H···O 160°)", "O1": "2 C at 1.35 and 1.51 Å (111° apart)", "O2": "1 C at 1.22 Å", "N": "1 H at 1.02 Å and 2 C at 1.38 and 1.40 Å (C–N–C 122°)", "F": "1 C at 1.36 Å"}, "lowest_mixture_of_other_formulas": [{"formula": "C", "share_of_atoms": 0.482}, {"formula": "H2O", "space_group": "R-3", "share_of_atoms": 0.214, "formation_energy_eV_per_atom": -1.067, "structure_is_from": "the Materials Project"}, {"formula": "NH4F", "space_group": "P-43m", "share_of_atoms": 0.214, "formation_energy_eV_per_atom": -0.962, "structure_is_from": "our own calculations"}, {"formula": "CH4", "space_group": "I-43m", "share_of_atoms": 0.089, "formation_energy_eV_per_atom": -0.258, "structure_is_from": "the Materials Project"}], "energy_above_that_mixture_meV_per_atom": 246}, "structure": {"cell": {"a": 6.868, "b": 7.901, "c": 9.856, "alpha": 90.2, "beta": 83.18, "gamma": 74.99}, "sites": [["C", "2i", 0.0514, 0.2145, 0.4885], ["C", "2i", 0.0844, 0.3311, 0.3883], ["C", "2i", 0.1801, 0.5762, 0.1847], ["C", "2i", 0.1964, 0.1462, 0.5746], ["C", "2i", 0.2135, 0.8977, 0.1779], ["C", "2i", 0.2183, 0.737, 0.1192], ["C", "2i", 0.239, 0.0305, 0.0907], ["C", "2i", 0.2507, 0.5285, 0.9466], ["C", "2i", 0.2524, 0.7094, 0.9785], ["C", "2i", 0.2666, 0.3814, 0.3719], ["C", "2i", 0.2702, 1.0036, 0.9487], ["C", "2i", 0.2793, 0.841, 0.8906], ["C", "2i", 0.3799, 0.1923, 0.5584], ["C", "2i", 0.4119, 0.3043, 0.4568], ["H", "2i", 0.034, 0.6152, 0.6751], ["H", "2i", 0.0206, 0.5965, 0.2258], ["H", "2i", 0.0918, 0.8206, 0.5007], ["H", "2i", 0.1684, 0.0569, 0.6532], ["H", "2i", 0.1875, 0.9219, 0.2877], ["H", "2i", 0.2343, 0.1582, 0.1331], ["H", "2i", 0.2885, 0.1117, 0.8851], ["H", "2i", 0.3043, 0.816, 0.7808], ["H", "2i", 0.4539, 0.5146, 0.2652], ["H", "2i", 0.4979, 0.1415, 0.6225], ["O", "2i", 0.208, 0.451, 0.0638], ["O", "2i", 0.2834, 0.4504, 0.8361], ["N", "2i", 0.3081, 0.5054, 0.2819], ["F", "2i", 0.4067, 0.655, 0.5638]], "relaxed_in": "r²SCAN+rVV10", "before_relaxation": {"source": "a measured one from the Crystallography Open Database", "space_group": "P-1", "cell": {"a": 7.094, "b": 7.984, "c": 10.092, "alpha": 88.92, "beta": 84.84, "gamma": 74.93}, "sites": [["C", "2i", 0.0536, 0.223, 0.4839], ["C", "2i", 0.0862, 0.3363, 0.3851], ["C", "2i", 0.181, 0.5754, 0.1796], ["C", "2i", 0.1936, 0.153, 0.569], ["C", "2i", 0.2131, 0.8931, 0.1722], ["C", "2i", 0.2182, 0.7358, 0.1156], ["C", "2i", 0.2405, 0.024, 0.0873], ["C", "2i", 0.2519, 0.5325, 0.95], ["C", "2i", 0.2531, 0.711, 0.9802], ["C", "2i", 0.2627, 0.3827, 0.3691], ["C", "2i", 0.273, 0.9997, 0.9509], ["C", "2i", 0.2816, 0.842, 0.8952], ["C", "2i", 0.3708, 0.1944, 0.5539], ["C", "2i", 0.4022, 0.304, 0.4543], ["H", "2i", 0.0107, 0.6179, 0.6715], ["H", "2i", 0.0442, 0.6005, 0.2171], ["H", "2i", 0.0654, 0.8064, 0.5069], ["H", "2i", 0.1689, 0.0782, 0.6363], ["H", "2i", 0.1921, 0.9103, 0.2638], ["H", "2i", 0.2369, 0.1315, 0.1227], ["H", "2i", 0.2892, 0.0911, 0.8965], ["H", "2i", 0.3058, 0.8238, 0.8038], ["H", "2i", 0.423, 0.5136, 0.2677], ["H", "2i", 0.4674, 0.1483, 0.6107], ["O", "2i", 0.2094, 0.4544, 0.0643], ["O", "2i", 0.2835, 0.4572, 0.8444], ["N", "2i", 0.3036, 0.5052, 0.2788], ["F", "2i", 0.4205, 0.6586, 0.5646]]}}, "measured": ["Measured at 296 K: a = 7.094 Å, b = 7.984 Å, c = 10.092 Å, α = 88.92°, β = 84.84° and γ = 74.93° (Acta Crystallographica E, 2007; COD 2215742). The relaxed volume is 6.8% smaller. In the measured cell, the relaxed fractional coordinates put every atom but H within 0.11 Å of its measured place, and every H within 0.26 Å. A measured place of H is often rough, above all where it was found with X-rays, which hardly see H and put it too near the atom that it is bonded to."], "notes_on_the_results": {"notes": ["DFT reaches this structure both by itself and after a learned potential has taken the relaxation's first steps. No distortion of lower symmetry was looked for, except any that an order of spins or orbitals brings, so the crystal may be unstable against one.", "Its volume ends 7% smaller than in the measured structure from which it began. The calculation leaves out thermal and zero-point expansion.", "The strongest bonds, judged by their lengths, form separate C₁₄H₁₀O₂NF groups, and the shortest contact between those is H–O at 2.04 Å. Between atoms other than H it is F–F at 2.68 Å.", "The NH₄F in the mixture lies 11 meV per atom below a measured form, which is in space group P6_3mc (COD 2107259).", "No moments survive from a start with parallel spins.", "The band gap is indirect, from the zone-boundary point k = (0.5, 0, 0.5) to the zone-boundary point k = (0.5, 0.5, 0). The least direct gap lies at the zone-boundary point k = (0.5, 0.5, 0.5). Here k is in the reciprocal axes of the conventional cell."]}, "run_times": {"relaxation_and_ground_state": ["The learned potential PET-MAD, first guess at the structure, which DFT may not use (56 atoms): 43 s on 4 vCPUs (AMD EPYC).", "r²SCAN+rVV10 single point, 2 runs (56 atoms, spin-polarised): 12 s (24 k-points) and 19 s (18 k-points) on 16 vCPUs.", "r²SCAN+rVV10 relaxation, 5 runs (56 atoms): from 11 s (24 k-points, 2 steps) to 51 s (18 k-points, 15 steps) on 16 vCPUs, summing to 2.2 min.", "r²SCAN+rVV10 single point with band energies, 3 runs (56 atoms, 24 k-points): from 10 s (bands at 66 k-points) to 17 s (bands at 45 k-points) on 16 vCPUs, summing to 41 s.", "Together these used 57 vCPU-minutes."]}}